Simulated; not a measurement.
{"series": "On fluorinated anatase TiO₂(101), with 10.3 F per nm², one Ti atom takes one NMe₂ after another", "what_changes": "their number", "about": "These values are gathered from the members' own records, and the series may have further members that aren't given here. A pair of members is compared in the methods that have both. The methods disagree on it if two put it in opposite orders, each by more than any stated margin, and it's otherwise too close to tell if one is within that margin. Signs are counted likewise. A percentage is null where the mean size is within the margin. Agreement between methods doesn't show that they're right.", "quantities": [{"quantity": "the energy to take up the last ligand from its acid, in eV", "methods_and_checks": ["A model of a step in thermal atomic layer etching. Materials and reagents are varied systematically, so this pair needn't be a known or workable etch. Each value is the energy of its equation's right side less the left, so a large positive one is a very unfavourable step. What isn't in square brackets is a gas. Each gas is the one written molecule, though some would condense or form dimers, as those of Al and Ga do strongly. Plane-wave PAW DFT, with no zero-point terms. Learned potentials proposed the structures, r²SCAN+rVV10 converged them, and any other method is a single point on those. RPBE has no dispersion term, so can put a state that dispersion binds, as it does a large adsorbed molecule, far too high. This sort missed our check against the temperatures at which chlorosilanes and TiCl₄ begin to etch fluoride powders, which tests only an order. Over 17 cases, the energy of an atom's whole removal from one flat face in r²SCAN+rVV10 put 28 of 38 like pairs (74%) in the measured order, where the mark was 75% and chance gives 50%. Those cases rest on seven slabs, and no other ligand or sort of surface was tested. With two or more ligands on the atom, one search alone can miss a far lower form. "], "members": [{"member": "1", "note": "[surface] + HNMe₂ → [Ti with 1 NMe₂] + HF. NMe₂ is dimethylamide.", "r²SCAN+rVV10": 0.36, "HSE06-D3(BJ)": 0.23, "rev-vdW-DF2": 0.33, "RPBE": 0.81}, {"member": "2", "note": "[Ti with 1 NMe₂] + HNMe₂ → [Ti with 2 NMe₂] + HF. NMe₂ is dimethylamide. By a learned potential, the surface with 2 NMe₂ on its Ti atom and 2 F fewer is metastable by about 0.6 eV.", "r²SCAN+rVV10": 1.12, "HSE06-D3(BJ)": 1.01, "rev-vdW-DF2": 1.14, "RPBE": 2.19}, {"member": "3", "note": "[Ti with 2 NMe₂] + HNMe₂ → [Ti with 3 NMe₂] + HF. With 3 NMe₂, 1 of the surface's own O has changed site. That state's energy includes this, on which the methods can differ much. With 3 NMe₂, the Ti atom has moved 2.7 Å from its site, and is already partly removed. NMe₂ is dimethylamide. By a learned potential, the surface with 3 NMe₂ on its Ti atom and 3 F fewer is metastable by about 0.7 eV.", "r²SCAN+rVV10": 1.71, "HSE06-D3(BJ)": 1.67, "rev-vdW-DF2": 1.41, "RPBE": 1.16}, {"member": "4", "note": "[Ti with 3 NMe₂] + HNMe₂ → [Ti with 4 NMe₂] + HF. With 3 NMe₂, 1 of the surface's own O has changed site. That state's energy includes this, on which the methods can differ much. With 3 NMe₂, the Ti atom has moved 2.7 Å from its site, and is already partly removed. With 4 NMe₂, 1 of the surface's own O has changed site. That state's energy includes this, on which the methods can differ much. With 4 NMe₂, the Ti atom has moved 4.1 Å from its site, and is already partly removed. With 4 NMe₂, a ligand is mainly bonded to a neighbouring Ti atom. NMe₂ is dimethylamide. By a learned potential, the surface with 3 NMe₂ on its Ti atom and 3 F fewer is metastable by about 0.7 eV. Its own record lists a doubt.", "r²SCAN+rVV10": 1.29, "HSE06-D3(BJ)": 1.18, "rev-vdW-DF2": 1.26, "RPBE": 2.01}], "agreement": {"margin": 0.03, "all methods but RPBE": {"on_each_member's_sign": {"agree": 4, "disagree": 0}, "on_each_pair's_order": {"agree": 6, "disagree": 0}}, "all methods": {"on_each_member's_sign": {"agree": 4, "disagree": 0}, "on_each_pair's_order": {"agree": 3, "disagree": 3}}, "HSE06-D3(BJ) against r²SCAN+rVV10": {"on_each_member's_sign": {"agree": 4, "disagree": 0}, "on_each_pair's_order": {"agree": 6, "disagree": 0}, "mean_difference": -0.0975, "mean_absolute_difference_as_percent_of_the_mean_size": 8.7, "mean_absolute_difference_in_changes_between_members_as_percent_of_their_mean_size": 6.4}, "rev-vdW-DF2 against r²SCAN+rVV10": {"on_each_member's_sign": {"agree": 4, "disagree": 0}, "on_each_pair's_order": {"agree": 6, "disagree": 0}, "mean_difference": -0.085, "mean_absolute_difference_as_percent_of_the_mean_size": 8.5, "mean_absolute_difference_in_changes_between_members_as_percent_of_their_mean_size": 22.7}, "RPBE against r²SCAN+rVV10": {"on_each_member's_sign": {"agree": 4, "disagree": 0}, "on_each_pair's_order": {"agree": 3, "disagree": 3}, "mean_difference": 0.422, "mean_absolute_difference_as_percent_of_the_mean_size": 62.3, "mean_absolute_difference_in_changes_between_members_as_percent_of_their_mean_size": 121.6}}}, {"quantity": "the energy for the atom to leave with its ligands, in eV", "methods_and_checks": ["A model of a step in thermal atomic layer etching. Materials and reagents are varied systematically, so this pair needn't be a known or workable etch. Each value is the energy of its equation's right side less the left, so a large positive one is a very unfavourable step. What isn't in square brackets is a gas. Each gas is the one written molecule, though some would condense or form dimers, as those of Al and Ga do strongly. Plane-wave PAW DFT, with no zero-point terms. Learned potentials proposed the structures, r²SCAN+rVV10 converged them, and any other method is a single point on those. RPBE has no dispersion term, so can put a state that dispersion binds, as it does a large adsorbed molecule, far too high. This sort missed our check against the temperatures at which chlorosilanes and TiCl₄ begin to etch fluoride powders, which tests only an order. Over 17 cases, the energy of an atom's whole removal from one flat face in r²SCAN+rVV10 put 28 of 38 like pairs (74%) in the measured order, where the mark was 75% and chance gives 50%. Those cases rest on seven slabs, and no other ligand or sort of surface was tested. With two or more ligands on the atom, one search alone can miss a far lower form. "], "members": [{"member": "1", "note": "[Ti with 1 NMe₂] → [vacancy] + TiF₃(NMe₂). Around the vacancy, 1 of the surface's own O has changed site. That state's energy includes this, on which the methods can differ much.", "r²SCAN+rVV10": 3.97, "HSE06-D3(BJ)": 4.06, "rev-vdW-DF2": 3.23, "RPBE": 1.21}, {"member": "2", "note": "[Ti with 2 NMe₂] → [vacancy] + TiF₂(NMe₂)₂. Around the vacancy, 1 of the surface's own O has changed site. That state's energy includes this, on which the methods can differ much. By a learned potential, the surface with 2 NMe₂ on its Ti atom and 2 F fewer is metastable by about 0.6 eV.", "r²SCAN+rVV10": 3.82, "HSE06-D3(BJ)": 3.95, "rev-vdW-DF2": 3.01, "RPBE": 0.09, "ωB97M-V": 3.9}, {"member": "3", "note": "[Ti with 3 NMe₂] → [vacancy] + TiF(NMe₂)₃. With 3 NMe₂, 1 of the surface's own O has changed site. That state's energy includes this, on which the methods can differ much. With 3 NMe₂, the Ti atom has moved 2.7 Å from its site, and is already partly removed. Around the vacancy, 1 of the surface's own O has changed site. That state's energy includes this, on which the methods can differ much. By a learned potential, the surface with 3 NMe₂ on its Ti atom and 3 F fewer is metastable by about 0.7 eV.", "r²SCAN+rVV10": 3.19, "HSE06-D3(BJ)": 3.3, "rev-vdW-DF2": 2.62, "RPBE": 0.16}, {"member": "4", "note": "[Ti with 4 NMe₂] → [vacancy] + Ti(NMe₂)₄. With 4 NMe₂, 1 of the surface's own O has changed site. That state's energy includes this, on which the methods can differ much. With 4 NMe₂, the Ti atom has moved 4.1 Å from its site, and is already partly removed. With 4 NMe₂, a ligand is mainly bonded to a neighbouring Ti atom. Around the vacancy, 1 of the surface's own O has changed site. That state's energy includes this, on which the methods can differ much. Its own record lists a doubt.", "r²SCAN+rVV10": 3.19, "HSE06-D3(BJ)": 3.31, "rev-vdW-DF2": 2.59, "RPBE": -0.41, "ωB97M-V": 3.28}], "agreement": {"margin": 0.03, "all methods but RPBE": {"on_each_member's_sign": {"agree": 4, "disagree": 0}, "on_each_pair's_order": {"agree": 5, "disagree": 0, "too_close_to_tell": 1}}, "all methods": {"on_each_member's_sign": {"agree": 3, "disagree": 1}, "on_each_pair's_order": {"agree": 4, "disagree": 1, "too_close_to_tell": 1}}, "HSE06-D3(BJ) against r²SCAN+rVV10": {"on_each_member's_sign": {"agree": 4, "disagree": 0}, "on_each_pair's_order": {"agree": 5, "disagree": 0, "too_close_to_tell": 1}, "mean_difference": 0.112, "mean_absolute_difference_as_percent_of_the_mean_size": 3.2, "mean_absolute_difference_in_changes_between_members_as_percent_of_their_mean_size": 4.4}, "rev-vdW-DF2 against r²SCAN+rVV10": {"on_each_member's_sign": {"agree": 4, "disagree": 0}, "on_each_pair's_order": {"agree": 5, "disagree": 0, "too_close_to_tell": 1}, "mean_difference": -0.68, "mean_absolute_difference_as_percent_of_the_mean_size": 19.2, "mean_absolute_difference_in_changes_between_members_as_percent_of_their_mean_size": 29.0}, "ωB97M-V against r²SCAN+rVV10": {"on_each_member's_sign": {"agree": 2, "disagree": 0}, "on_each_pair's_order": {"agree": 1, "disagree": 0}, "mean_difference": 0.085, "mean_absolute_difference_as_percent_of_the_mean_size": 2.4, "mean_absolute_difference_in_changes_between_members_as_percent_of_their_mean_size": 1.6}, "RPBE against r²SCAN+rVV10": {"on_each_member's_sign": {"agree": 3, "disagree": 1}, "on_each_pair's_order": {"agree": 4, "disagree": 1, "too_close_to_tell": 1}, "mean_difference": -3.28, "mean_absolute_difference_as_percent_of_the_mean_size": 92.6, "mean_absolute_difference_in_changes_between_members_as_percent_of_their_mean_size": 117.2}}}, {"quantity": "the energy of the whole removal from this site, in eV", "methods_and_checks": ["A model of a step in thermal atomic layer etching. Materials and reagents are varied systematically, so this pair needn't be a known or workable etch. Each value is the energy of its equation's right side less the left, so a large positive one is a very unfavourable step. What isn't in square brackets is a gas. Each gas is the one written molecule, though some would condense or form dimers, as those of Al and Ga do strongly. Plane-wave PAW DFT, with no zero-point terms. Learned potentials proposed the structures, r²SCAN+rVV10 converged them, and any other method is a single point on those. RPBE has no dispersion term, so can put a state that dispersion binds, as it does a large adsorbed molecule, far too high. This sort missed our check against the temperatures at which chlorosilanes and TiCl₄ begin to etch fluoride powders, which tests only an order. Over 17 cases, the energy of an atom's whole removal from one flat face in r²SCAN+rVV10 put 28 of 38 like pairs (74%) in the measured order, where the mark was 75% and chance gives 50%. Those cases rest on seven slabs, and no other ligand or sort of surface was tested. With two or more ligands on the atom, one search alone can miss a far lower form. "], "members": [{"member": "1", "note": "[surface] + HNMe₂ → [vacancy] + TiF₃(NMe₂) + HF. Around the vacancy, 1 of the surface's own O has changed site. That state's energy includes this, on which the methods can differ much.", "r²SCAN+rVV10": 4.32, "HSE06-D3(BJ)": 4.28, "rev-vdW-DF2": 3.56, "RPBE": 2.02, "ωB97M-V": 4.3}, {"member": "2", "note": "[surface] + 2 HNMe₂ → [vacancy] + TiF₂(NMe₂)₂ + 2 HF. Around the vacancy, 1 of the surface's own O has changed site. That state's energy includes this, on which the methods can differ much.", "r²SCAN+rVV10": 5.3, "HSE06-D3(BJ)": 5.19, "rev-vdW-DF2": 4.48, "RPBE": 3.09, "ωB97M-V": 5.28}, {"member": "3", "note": "[surface] + 3 HNMe₂ → [vacancy] + TiF(NMe₂)₃ + 3 HF. Around the vacancy, 1 of the surface's own O has changed site. That state's energy includes this, on which the methods can differ much.", "r²SCAN+rVV10": 6.38, "HSE06-D3(BJ)": 6.2, "rev-vdW-DF2": 5.5, "RPBE": 4.32, "ωB97M-V": 6.34}, {"member": "4", "note": "[surface] + 4 HNMe₂ → [vacancy] + Ti(NMe₂)₄ + 4 HF. Around the vacancy, 1 of the surface's own O has changed site. That state's energy includes this, on which the methods can differ much. Its own record lists a doubt.", "r²SCAN+rVV10": 7.67, "HSE06-D3(BJ)": 7.39, "rev-vdW-DF2": 6.72, "RPBE": 5.76, "ωB97M-V": 7.59}], "agreement": {"margin": 0.03, "all methods but RPBE": {"on_each_member's_sign": {"agree": 4, "disagree": 0}, "on_each_pair's_order": {"agree": 6, "disagree": 0}}, "all methods": {"on_each_member's_sign": {"agree": 4, "disagree": 0}, "on_each_pair's_order": {"agree": 6, "disagree": 0}}, "HSE06-D3(BJ) against r²SCAN+rVV10": {"on_each_member's_sign": {"agree": 4, "disagree": 0}, "on_each_pair's_order": {"agree": 6, "disagree": 0}, "mean_difference": -0.152, "mean_absolute_difference_as_percent_of_the_mean_size": 2.6, "mean_absolute_difference_in_changes_between_members_as_percent_of_their_mean_size": 7.1}, "rev-vdW-DF2 against r²SCAN+rVV10": {"on_each_member's_sign": {"agree": 4, "disagree": 0}, "on_each_pair's_order": {"agree": 6, "disagree": 0}, "mean_difference": -0.852, "mean_absolute_difference_as_percent_of_the_mean_size": 14.4, "mean_absolute_difference_in_changes_between_members_as_percent_of_their_mean_size": 5.7}, "ωB97M-V against r²SCAN+rVV10": {"on_each_member's_sign": {"agree": 4, "disagree": 0}, "on_each_pair's_order": {"agree": 6, "disagree": 0}, "mean_difference": -0.04, "mean_absolute_difference_as_percent_of_the_mean_size": 0.7, "mean_absolute_difference_in_changes_between_members_as_percent_of_their_mean_size": 1.8}, "RPBE against r²SCAN+rVV10": {"on_each_member's_sign": {"agree": 4, "disagree": 0}, "on_each_pair's_order": {"agree": 6, "disagree": 0}, "mean_difference": -2.12, "mean_absolute_difference_as_percent_of_the_mean_size": 35.8, "mean_absolute_difference_in_changes_between_members_as_percent_of_their_mean_size": 11.9}}}, {"quantity": "the energy to take up the last ligand from another reagent, in eV", "methods_and_checks": ["A model of a step in thermal atomic layer etching. Materials and reagents are varied systematically, so this pair needn't be a known or workable etch. Each value is the energy of its equation's right side less the left, so a large positive one is a very unfavourable step. What isn't in square brackets is a gas. Each gas is the one written molecule, though some would condense or form dimers, as those of Al and Ga do strongly. Plane-wave PAW DFT, with no zero-point terms. Learned potentials proposed the structures, r²SCAN+rVV10 converged them, and any other method is a single point on those. RPBE has no dispersion term, so can put a state that dispersion binds, as it does a large adsorbed molecule, far too high. This sort missed our check against the temperatures at which chlorosilanes and TiCl₄ begin to etch fluoride powders, which tests only an order. Over 17 cases, the energy of an atom's whole removal from one flat face in r²SCAN+rVV10 put 28 of 38 like pairs (74%) in the measured order, where the mark was 75% and chance gives 50%. Those cases rest on seven slabs, and no other ligand or sort of surface was tested. With two or more ligands on the atom, one search alone can miss a far lower form. "], "members": [{"member": "1", "note": "[surface] + Ga(NMe₂)₃ → [Ti with 1 NMe₂] + GaF(NMe₂)₂.", "r²SCAN+rVV10": -0.38, "HSE06-D3(BJ)": -0.45, "rev-vdW-DF2": -0.36, "RPBE": -0.1}, {"member": "2", "note": "[Ti with 1 NMe₂] + Ga(NMe₂)₃ → [Ti with 2 NMe₂] + GaF(NMe₂)₂. By a learned potential, the surface with 2 NMe₂ on its Ti atom and 2 F fewer is metastable by about 0.6 eV.", "r²SCAN+rVV10": 0.39, "HSE06-D3(BJ)": 0.32, "rev-vdW-DF2": 0.45, "RPBE": 1.28}, {"member": "3", "note": "[Ti with 2 NMe₂] + Ga(NMe₂)₃ → [Ti with 3 NMe₂] + GaF(NMe₂)₂. With 3 NMe₂, 1 of the surface's own O has changed site. That state's energy includes this, on which the methods can differ much. With 3 NMe₂, the Ti atom has moved 2.7 Å from its site, and is already partly removed. By a learned potential, the surface with 3 NMe₂ on its Ti atom and 3 F fewer is metastable by about 0.7 eV.", "r²SCAN+rVV10": 0.97, "HSE06-D3(BJ)": 0.99, "rev-vdW-DF2": 0.71, "RPBE": 0.25}, {"member": "4", "note": "[Ti with 3 NMe₂] + Ga(NMe₂)₃ → [Ti with 4 NMe₂] + GaF(NMe₂)₂. With 3 NMe₂, 1 of the surface's own O has changed site. That state's energy includes this, on which the methods can differ much. With 3 NMe₂, the Ti atom has moved 2.7 Å from its site, and is already partly removed. With 4 NMe₂, 1 of the surface's own O has changed site. That state's energy includes this, on which the methods can differ much. With 4 NMe₂, the Ti atom has moved 4.1 Å from its site, and is already partly removed. With 4 NMe₂, a ligand is mainly bonded to a neighbouring Ti atom. By a learned potential, the surface with 3 NMe₂ on its Ti atom and 3 F fewer is metastable by about 0.7 eV. Its own record lists a doubt.", "r²SCAN+rVV10": 0.56, "HSE06-D3(BJ)": 0.49, "rev-vdW-DF2": 0.57, "RPBE": 1.1}], "agreement": {"margin": 0.03, "all methods but RPBE": {"on_each_member's_sign": {"agree": 4, "disagree": 0}, "on_each_pair's_order": {"agree": 6, "disagree": 0}}, "all methods": {"on_each_member's_sign": {"agree": 4, "disagree": 0}, "on_each_pair's_order": {"agree": 3, "disagree": 3}}, "HSE06-D3(BJ) against r²SCAN+rVV10": {"on_each_member's_sign": {"agree": 4, "disagree": 0}, "on_each_pair's_order": {"agree": 6, "disagree": 0}, "mean_difference": -0.0475, "mean_absolute_difference_as_percent_of_the_mean_size": 10.0, "mean_absolute_difference_in_changes_between_members_as_percent_of_their_mean_size": 6.4}, "rev-vdW-DF2 against r²SCAN+rVV10": {"on_each_member's_sign": {"agree": 4, "disagree": 0}, "on_each_pair's_order": {"agree": 6, "disagree": 0}, "mean_difference": -0.0425, "mean_absolute_difference_as_percent_of_the_mean_size": 15.2, "mean_absolute_difference_in_changes_between_members_as_percent_of_their_mean_size": 23.0}, "RPBE against r²SCAN+rVV10": {"on_each_member's_sign": {"agree": 4, "disagree": 0}, "on_each_pair's_order": {"agree": 3, "disagree": 3}, "mean_difference": 0.248, "mean_absolute_difference_as_percent_of_the_mean_size": 105.7, "mean_absolute_difference_in_changes_between_members_as_percent_of_their_mean_size": 120.6}}}, {"quantity": "the energy of the whole removal from this site by that reagent, in eV", "methods_and_checks": ["A model of a step in thermal atomic layer etching. Materials and reagents are varied systematically, so this pair needn't be a known or workable etch. Each value is the energy of its equation's right side less the left, so a large positive one is a very unfavourable step. What isn't in square brackets is a gas. Each gas is the one written molecule, though some would condense or form dimers, as those of Al and Ga do strongly. Plane-wave PAW DFT, with no zero-point terms. Learned potentials proposed the structures, r²SCAN+rVV10 converged them, and any other method is a single point on those. RPBE has no dispersion term, so can put a state that dispersion binds, as it does a large adsorbed molecule, far too high. This sort missed our check against the temperatures at which chlorosilanes and TiCl₄ begin to etch fluoride powders, which tests only an order. Over 17 cases, the energy of an atom's whole removal from one flat face in r²SCAN+rVV10 put 28 of 38 like pairs (74%) in the measured order, where the mark was 75% and chance gives 50%. Those cases rest on seven slabs, and no other ligand or sort of surface was tested. With two or more ligands on the atom, one search alone can miss a far lower form. "], "members": [{"member": "1", "note": "[surface] + Ga(NMe₂)₃ → [vacancy] + TiF₃(NMe₂) + GaF(NMe₂)₂. Around the vacancy, 1 of the surface's own O has changed site. That state's energy includes this, on which the methods can differ much.", "r²SCAN+rVV10": 3.59, "HSE06-D3(BJ)": 3.6, "rev-vdW-DF2": 2.87, "RPBE": 1.11, "ωB97M-V": 3.6}, {"member": "2", "note": "[surface] + 2 Ga(NMe₂)₃ → [vacancy] + TiF₂(NMe₂)₂ + 2 GaF(NMe₂)₂. Around the vacancy, 1 of the surface's own O has changed site. That state's energy includes this, on which the methods can differ much.", "r²SCAN+rVV10": 3.83, "HSE06-D3(BJ)": 3.82, "rev-vdW-DF2": 3.09, "RPBE": 1.27, "ωB97M-V": 3.88}, {"member": "3", "note": "[surface] + 3 Ga(NMe₂)₃ → [vacancy] + TiF(NMe₂)₃ + 3 GaF(NMe₂)₂. Around the vacancy, 1 of the surface's own O has changed site. That state's energy includes this, on which the methods can differ much.", "r²SCAN+rVV10": 4.17, "HSE06-D3(BJ)": 4.15, "rev-vdW-DF2": 3.42, "RPBE": 1.58, "ωB97M-V": 4.25}, {"member": "4", "note": "[surface] + 4 Ga(NMe₂)₃ → [vacancy] + Ti(NMe₂)₄ + 4 GaF(NMe₂)₂. Around the vacancy, 1 of the surface's own O has changed site. That state's energy includes this, on which the methods can differ much. Its own record lists a doubt.", "r²SCAN+rVV10": 4.73, "HSE06-D3(BJ)": 4.66, "rev-vdW-DF2": 3.95, "RPBE": 2.12, "ωB97M-V": 4.8}], "agreement": {"margin": 0.03, "all methods but RPBE": {"on_each_member's_sign": {"agree": 4, "disagree": 0}, "on_each_pair's_order": {"agree": 6, "disagree": 0}}, "all methods": {"on_each_member's_sign": {"agree": 4, "disagree": 0}, "on_each_pair's_order": {"agree": 6, "disagree": 0}}, "HSE06-D3(BJ) against r²SCAN+rVV10": {"on_each_member's_sign": {"agree": 4, "disagree": 0}, "on_each_pair's_order": {"agree": 6, "disagree": 0}, "mean_difference": -0.0225, "mean_absolute_difference_as_percent_of_the_mean_size": 0.7, "mean_absolute_difference_in_changes_between_members_as_percent_of_their_mean_size": 6.6}, "rev-vdW-DF2 against r²SCAN+rVV10": {"on_each_member's_sign": {"agree": 4, "disagree": 0}, "on_each_pair's_order": {"agree": 6, "disagree": 0}, "mean_difference": -0.748, "mean_absolute_difference_as_percent_of_the_mean_size": 18.3, "mean_absolute_difference_in_changes_between_members_as_percent_of_their_mean_size": 5.1}, "ωB97M-V against r²SCAN+rVV10": {"on_each_member's_sign": {"agree": 4, "disagree": 0}, "on_each_pair's_order": {"agree": 6, "disagree": 0}, "mean_difference": 0.0525, "mean_absolute_difference_as_percent_of_the_mean_size": 1.3, "mean_absolute_difference_in_changes_between_members_as_percent_of_their_mean_size": 6.1}, "RPBE against r²SCAN+rVV10": {"on_each_member's_sign": {"agree": 4, "disagree": 0}, "on_each_pair's_order": {"agree": 6, "disagree": 0}, "mean_difference": -2.56, "mean_absolute_difference_as_percent_of_the_mean_size": 62.7, "mean_absolute_difference_in_changes_between_members_as_percent_of_their_mean_size": 11.2}}}]}